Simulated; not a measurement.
{"formula": "TlUCl5", "space_group": "C2/c", "property": "band gap", "method": {"name": "HSE06, without phonons or spin–orbit coupling", "program": "dft", "known_error": "We have no test on such magnets, and in our tests on four magnetic dioxides of actinides HSE06 missed the measured gap by 0.3 eV on average."}, "notes": ["Spin–orbit coupling, which is left out, may narrow this gap.", "In our tests on 202 insulators with thallium, it took 0.15 eV off the gap in the median, and up to 1.0.", "Coordinates of k are in the reciprocal axes of the conventional cell.", "The remaining notes are on the crystal's structure and ground state.", "The ground state's moments on uranium are the spins alone, without the orbital moments that spin–orbit coupling brings. The real moments on uranium, and their order, may be quite different, or they may vanish.", "r²SCAN+U can choose the wrong magnetic order, or give one to a crystal that really has none."], "values": {"band_gap_eV": 3.33, "gap_type": "direct", "valence_top_at": "zone-boundary point k = (1, 0, 0)", "conduction_bottom_at": "zone-boundary point k = (1, 0, 0)", "least_direct_gap_eV": 3.33, "band_gap_with_spin_orbit_eV": null, "sizes_of_the_largest_moments_within_atomic_spheres_μB": {"U": 1.86}}, "structure": {"cell": {"a": 11.925, "b": 8.185, "c": 10.807, "beta": 113.46}, "sites": [["Tl", "4e", 0, 0.4752, 0.25], ["U", "4a", 0, 0, 0], ["Cl", "4e", 0, 0.0681, 0.25], ["Cl", "8f", 0.0897, 0.2927, 1.0117], ["Cl", "8f", 0.2147, 0.1222, 0.6213]], "relaxed_in": "r²SCAN+U (U = 1 eV on uranium)", "starting_structure": "a calculated one from the Alexandria database"}, "ground_state": {"method": "r²SCAN+U", "program": "dft", "energy_above_hull_meV_per_atom": 32, "band_gap_eV": 1.94, "band_gap_with_spin_orbit_eV": 1.79, "magnetic_order": "antiferromagnetic"}, "notes_on_the_results": {"notes": ["The conduction bands are as low at the zone-boundary point k = (0.5, 0.5, −0.5), to within 0.01 eV.", "HSE06 with spin–orbit coupling isn't set up here for magnets. The change that the coupling makes in r²SCAN+U would leave a gap of 3.18 eV, but what it does to this partly filled shell there needn't hold in HSE06."]}, "run_times": {"this_property": ["HSE06 single point with band energies, 2 runs (14 atoms, 18 k-points, spin-polarised): 11 min (bands at 5 k-points) and 23 min (bands at 7 k-points) on 16 vCPUs (AMD EPYC).", "PBEsol+U single point, 2 runs (14 atoms, 9 k-points, spin-polarised): 20 s to 3.3 min each on 4 vCPUs (Intel Xeon).", "PBEsol+U search for the lowest filling of the orbitals (14 atoms, 9 k-points, spin-polarised, light settings): 4.5 min on 4 vCPUs (Intel Xeon).", "Together these used 9.7 vCPU-hours."]}}